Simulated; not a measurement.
{"formula": "LaRh2Sb", "space_group": "Pnma", "property": "Mössbauer parameters", "of": {"nucleus": "121Sb"}, "method": {"name": "r²SCAN", "program": "dft", "known_error": "In our tests its isomer shifts missed 16 measured ones by 0.5 mm/s on average, and its quadrupole couplings missed 83 measured ones of various elements, three of them Sb's, by 10% in the median."}, "notes": ["The parameters are for atoms at rest. Velocities are for the γ ray of 37.13 keV. The coupling is eQVzz, for the ground level's tabulated quadrupole moment Q of −543 mb (Stone, IAEA, INDC(NDS)-0833, 2021).", "The isomer shift is against InSb, from the density at the nucleus by a straight line that is fitted to the measured shifts of 16 sites. In our tests that line put InSb itself at +0.47 mm/s, and not at zero. How well it ranks similar crystals hasn't been tested.", "Spin–orbit coupling is left out, which can move the gradients at and beside Sb. In our tests it moved some heavy elements' by next to nothing, and Bi's in Bi₂Se₃ by over half."], "structure": {"cell": {"a": 7.89, "b": 6.917, "c": 6.185}, "sites": [["La", "4c", 0.0347, 0.25, 0.1715], ["Rh", "8d", 0.1655, 0.0488, 0.5878], ["Sb", "4c", 0.3764, 0.25, 0.8299]], "relaxed_in": "r²SCAN", "starting_structure": "a calculated one from the Alexandria database"}, "values": {"sites": {"Sb": {"isomer_shift_mm_per_s": 2.52, "quadrupole_coupling_mm_per_s": -3.62, "Vzz_1e21_V_per_m2": 8.25, "asymmetry": 0.76, "Vzz_axis": "at 66° to its shortest bond (to Rh)"}}}, "ground_state": {"method": "r²SCAN", "program": "dft", "energy_above_hull_meV_per_atom": 5, "magnetic_order": "none"}, "notes_on_the_results": {"notes": ["By Löwdin's projections, Sb's valence shell holds 1.45 s and 3.45 p electrons, of which the p orbital along the axis of Vzz holds 1.12 electrons, and the two across it 1.16 each on average. These counts move charge from anions to cations, so they compare only between sites with like neighbours, and to about 0.03 electron. In our tests an imbalance of under 0.2 electron followed the gradient poorly. In a few test crystals an s electron was worth about −19 mm/s of shift, and a p electron +1."]}, "run_times": {"this_property": ["r²SCAN single point with electric field gradients, 2 runs (16 atoms): 16 s (280 k-points) and 24 s (560 k-points) on 16 vCPUs (AMD EPYC).", "r²SCAN single point (16 atoms, 280 k-points): 25 s on 16 vCPUs (AMD EPYC).", "Together these used 17 vCPU-minutes."]}}